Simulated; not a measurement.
{"formula": "LaAu11Sn", "space_group": "C2/m", "property": "Mössbauer parameters", "of": {"nucleus": "197Au"}, "method": {"name": "r²SCAN", "program": "dft", "known_error": "Those of linear gold(I) were 11 to 38% too small, and those of square-planar gold(III) up to 1.9 mm/s off, most of all where the measured one is near zero."}, "notes": ["Spin–orbit coupling is left out, which can move the gradients at and beside Au and Sn. In our tests it moved some heavy elements' by next to nothing, and Bi's in Bi₂Se₃ by over half.", "Where the asymmetry is near 1, the signs and Vzz's axis say little."], "structure": {"cell": {"a": 5.555, "b": 12.773, "c": 7.767, "beta": 111.17}, "sites": [["La", "2a", 0, 0, 0], ["Au", "2c", 0, 0, 0.5], ["Au", "4e", 0.25, 0.25, 0], ["Au", "8j", 0.105, 0.3926, 0.2124], ["Au", "8j", 0.1666, 0.1774, 0.338], ["Sn", "2d", 0, 0.5, 0.5]], "relaxed_in": "r²SCAN", "starting_structure": "a calculated one from the Alexandria database"}, "values": {"sites": {"Au1": {"isomer_shift_mm_per_s": null, "quadrupole_splitting_mm_per_s": 0.7, "Vzz_1e21_V_per_m2": 6.43, "asymmetry": 0.43, "Vzz_axis": "at 23° to its shortest bond (to Sn)"}, "Au2": {"isomer_shift_mm_per_s": null, "quadrupole_splitting_mm_per_s": 2.49, "Vzz_1e21_V_per_m2": 21.8, "asymmetry": 0.69, "Vzz_axis": "at 70° to its shortest bond (to Au)"}, "Au3": {"isomer_shift_mm_per_s": null, "quadrupole_splitting_mm_per_s": -1.97, "Vzz_1e21_V_per_m2": -18.5, "asymmetry": 0.17, "Vzz_axis": "at 28° to its shortest bond (to Au)"}, "Au4": {"isomer_shift_mm_per_s": null, "quadrupole_splitting_mm_per_s": 1.55, "Vzz_1e21_V_per_m2": 13.0, "asymmetry": 0.9, "Vzz_axis": "towards a neighbouring Au"}}}, "ground_state": {"method": "r²SCAN", "program": "dft", "energy_above_hull_meV_per_atom": 49, "magnetic_order": "none"}, "notes_on_the_results": {"notes": ["The parameters are for atoms at rest. Velocities are for the γ ray of 77.3 keV. The splitting has the sign of eQVzz, for the ground level's tabulated quadrupole moment Q of +547 mb (Stone, IAEA, INDC(NDS)-0833, 2021). A site's number counts its element's sites in the structure's order.", "At Au1 the isomer shift comes out as +0.03 mm/s.", "At Au2 the isomer shift comes out as +0.44 mm/s.", "At Au3 the isomer shift comes out as +1.05 mm/s.", "At Au4 the isomer shift comes out as +0.76 mm/s.", "By Löwdin's projections in the DFT code, Au2's d orbitals hold 9.73 electrons, and dxy + dx²−y² − (dxz + dyz)/2 − dz² is +0.01, with z along the axis of Vzz; Au3's d orbitals hold 9.72 electrons, and dxy + dx²−y² − (dxz + dyz)/2 − dz² is +0.03, with z along the axis of Vzz; Au4's d orbitals hold 9.77 electrons, and dxy + dx²−y² − (dxz + dyz)/2 − dz² is 0.00, with z along the axis of Vzz. These counts move charge from anions to cations, so they compare only between sites with like neighbours, and to about 0.03 electron. A positive imbalance makes Vzz more positive, but uneven p orbitals, which aren't counted, often outweigh it.", "The isomer shift is against a source in Pt, from the density at the nucleus by a straight line that is fitted to the measured shifts of 12 sites. It misses those by nearly a fifth of their range, so the shift isn't given as a value."]}, "run_times": {"this_property": ["r²SCAN single point with electric field gradients (13 atoms, 756 k-points): 48 s on 16 vCPUs (Intel Xeon).", "r²SCAN single point with electric field gradients on a coarser k-mesh as a check (13 atoms, 375 k-points): 3.3 min on 4 vCPUs (Intel Xeon).", "r²SCAN single point (13 atoms, 375 k-points): 42 s on 16 vCPUs (Intel Xeon).", "Together these used 37 vCPU-minutes."]}}